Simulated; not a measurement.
{"fragment": "HF", "formula": "HF", "covered_by": "F*, 8 in the cell, or 5.1 a nm²", "face": "PtSi(011)", "about": "Part of a network of reactions for the thermal atomic layer deposition of PtSi on itself. The slab was cut from the crystal at rev-vdW-DF2's lattice (a = 5.657, b = 3.626, c = 5.967 Å), and is 8.2 Å thick, with its lowest 50% of atoms held and Si outermost. In rev-vdW-DF2 it had the lowest surface energy of 37 endings of 9 low-index faces that aren't polar, each in its smallest cell, at chemical potentials midway between those of the film's equilibria with its two neighbouring solids. In rev-vdW-DF2's tests of this slab with Cl, CO and an adatom, a finer k-mesh than the energies' moved an energy of adsorption by up to 0.02 eV (1.4%), and more held layers by 0.11 eV (9.7%), where the percentages are of those energies' mean size.", "method": "Plane-wave PAW DFT in our DFT code. rev-vdW-DF2 made the structures and vibrations, from starts that learned potentials proposed, and r²SCAN+rVV10, optB88-vdW and RPBE are single points on those structures. optB88-vdW is close kin to rev-vdW-DF2, so their agreement shows little. RPBE has no dispersion, so it binds large fragments too weakly, to the slab and to each other. A star marks what is adsorbed. Energies are electronic, with no zero-point energy unless they say so. PET-MAD ran with D3 dispersion. The slab is Pt48Si48, with its lowest 48 atoms held, in a cell of 1.58 nm² by 22.5 Å, with a dipole correction. Its k-mesh is 2×2 shifted for structures and 2×2 shifted for energies, which are extrapolated from a Gaussian smearing of 0.2 eV. Each energy had a search for lower electronic states. rev-vdW-DF2's also tested for a magnet, and the other methods have spin only where it found one. In a bond or a structure the slab's atoms are marked (s) and the layer's (l), and z is from the slab's highest atom under the layer alone. Atoms count as bonded within 1.22 times the sum of their covalent radii plus 0.1 Å, and hollows of different stacking aren't told apart. Wavenumbers are with the slab held still, so by the reduced mass the stretch of a bond to one of its atoms is too low, by up to about half where that atom is much the lighter. The layer is held still too, so the stretch of a heavy atom's bond to one of its light atoms can be several times too low. The layer's copies are spectators, and whatever the equation names is added to them. Every structure has that same count, which stay whole on the slab but are arranged anew, and its energy is taken against the layer alone, as its own search arranged it, which needn't be the lowest way. What is added can squeeze the spectators into the rest of a small cell, which can cost more than on a wide face at this coverage. Only a metal atom that is added, bare or in a complex, may bond to spectators, and not if one of its ligands is their like. Any other bond to one counts as another species, and so as another step. Whether such a layer would form, or last at a process's temperature, isn't tested here.", "the_layer_alone_in_rev-vdW-DF2": {"copies_by_their_bonds": {"F to 1 Si": 8}}, "known_errors": ["Against 9 binding energies of H, O and small molecules on Ru, Rh and Ir, derived from measurements, the mean absolute error was 0.33 eV (29% of the mean size) in rev-vdW-DF2, 0.49 (43%) in r²SCAN+rVV10, 0.33 (29%) in optB88-vdW and 0.29 (25%) in RPBE. In rev-vdW-DF2, all of them were too strong. RPBE's error is mostly that of NH₃ and two alkanes, which it binds too weakly or not at all. In rev-vdW-DF2, 7 differences between them of over 0.2 eV (0.61 on average) were 25% off, and 100% had the right sign. So rev-vdW-DF2 missed our pass mark (0.2 eV and 25%, with differences under 50% off and 85% right in sign). Trends between faces are barely tested. No measured case had a halogen, a precursor or a large ligand, or was on Mo or a compound.", "That check is of clean faces. Among spectators only two values were checked, water's binding among O on Ru and CO's barrier to burning among O on Rh (with 0.44 of a layer, against the measured 0.5), and the mean absolute error was 0.18 eV (20% of the mean size) in rev-vdW-DF2, 0.33 (37%) in r²SCAN+rVV10, 0.18 (21%) in optB88-vdW and 0.27 (30%) in RPBE. These are too few for a pass.", "A lower arrangement may exist. A fragment that is no step's reactant has seldom had such a start.", "Of 161 random states and tops on covered faces, a search twice as long from another seed found one lower by over 0.1 eV for 29 (18%), by 1.12 eV at most, and only a higher one for 25. It found one for 1 of the 2 that had none.", "In 14 random cases with no spin in the narrower cells, VASP's r²SCAN+rVV10 gave the saddles' heights over their two ends within 0.008 eV of this program's on average (1.0% of their mean size), and 0.04 eV at worst."], "search": "The learned potential PET-MAD relaxed 64 starts, and then 32 changes to the lowest. Some were set aside, as one of the slab's atoms left its site (13 starts); it bonded to a spectator (4 starts); a spectator rose out of contact with the slab (2 starts); it broke up (1 start). Another learned potential relaxed the lowest again. DFT relaxed 5 of the proposed structures.", "reaction": "HF(g) → HF*", "its_energy_eV": {"covered": {"rev-vdW-DF2": -0.24, "r²SCAN+rVV10": -0.31, "optB88-vdW": -0.28, "RPBE": -0.01, "range": "0.30 eV, 143% of their mean size (0.07 eV without RPBE)", "signs": "too near zero to tell"}, "clean": {"rev-vdW-DF2": -0.23, "r²SCAN+rVV10": -0.26, "optB88-vdW": -0.26, "RPBE": -0.05}}, "rise_from_the_clean_face_eV": {"rev-vdW-DF2": -0.01, "r²SCAN+rVV10": -0.05, "optB88-vdW": -0.03, "RPBE": 0.03, "range": "0.08 eV, of values near zero (0.04 eV without RPBE)", "signs": "too near zero to tell"}, "in_rev-vdW-DF2": {"bonded": "it lies clear of the slab", "bonded_on_the_clean_face": "no bond to the slab", "bonds_to_the_slab_Å": "none, and the nearest contact is 3.02 Å", "own_bonds_Å": {"F1–H2": 0.94}, "bader_charge_e": -0.02, "bader_charges_e": {"F1": -0.73, "H2": 0.71}, "work_function_eV": {"the_layer_alone": 6.17, "with_it": 6.14}, "wavenumbers_cm-1": "33 73 115 395 458 3754", "to_the_nearest_spectators_Å": ["H2–F(l) 1.88", "F1–F(l) 3.16", "F1–F(l) 3.20"], "structure_Å": "F1 0.00 0.00 2.06; H2 0.60 -0.72 2.12; F(l) 1.76 -2.09 1.56; F(l) -0.04 3.12 1.58; F(l) -3.05 0.83 1.57"}, "run_times": ["a search for a fragment's layers with the learned potential PET-MAD (120 atoms): 4,439 s on 16 vCPUs (AMD EPYC).", "anneals by molecular dynamics, and relaxations with a learned potential, and not DFT (104 atoms): 102 s on one shared H100.", "relaxations with a learned potential, and not DFT, 2 runs (104 to 106 atoms): 1 s each on one shared H100.", "rev-vdW-DF2 relaxation of a slab in our DFT code, 7 runs (104 to 106 atoms): 103 to 300 s each on 16 vCPUs (AMD EPYC, Intel Xeon).", "rev-vdW-DF2 single point on a slab in our DFT code, with a search for lower electronic states, 4 runs (104 to 106 atoms): 64 to 875 s each on 16 vCPUs (AMD EPYC, Intel Xeon).", "a search for a fragment's poses with the learned potential PET-MAD (98 atoms): 250 s on 16 vCPUs (AMD EPYC).", "a search for a fragment's poses among spectators with the learned potential PET-MAD (106 atoms): 462 s on 16 vCPUs (AMD EPYC).", "r²SCAN+rVV10 single point on a slab in our DFT code, with a search for lower electronic states, 2 runs (104 to 106 atoms): 207 to 415 s each on 16 vCPUs (Intel Xeon).", "optB88-vdW single point on a slab in our DFT code, with a search for lower electronic states, 2 runs (104 to 106 atoms): 100 to 146 s each on 16 vCPUs (Intel Xeon).", "RPBE single point on a slab in our DFT code, with a search for lower electronic states, 2 runs (104 to 106 atoms): 28 to 44 s each on 16 vCPUs (AMD EPYC).", "rev-vdW-DF2 force constants of an adsorbate by finite differences in our DFT code (106 atoms): 381 s on 16 vCPUs (Intel Xeon)."]}